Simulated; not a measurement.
{"formula": "Sb3AsS6", "space_group": "Pmc2_1", "property": "lattice thermal conductivity", "of": {"temperature_K": 600}, "method": {"name": "the phonons' Boltzmann equation with three-phonon, four-phonon and isotope scattering, and wave-like tunnelling between branches, on forces from r²SCAN+rVV10", "program": "The DFT code, phono3py 4.13 and FourPhonon 1.3, with our own scripts for the force constants", "known_error": "In our tests near 300 K, some in PBEsol, crystals that were too anharmonic for this method or had imaginary modes came out at 0.3 to 4 times the measured value."}, "notes": ["Sb and As are ordered here on sites with like surroundings, over which a real sample may mix them at random. The conductivity is the ordered model's. Scattering by disorder is left out, so the disordered alloy's may be several times lower, above all where it mixes unlike masses.", "An element's sites are numbered in the order in which the structure lists them.", "Wavevectors q are in the reciprocal axes of the conventional cell.", "The values leave out spin–orbit coupling.", "The remaining notes are on the crystal's structure and ground state.", "Without spin–orbit coupling, a narrow gap in r²SCAN+rVV10 of a compound of Sb, Te, Hg or Tl can be too wide as well as too narrow."], "caution": "Some of these results are doubtful; see the notes after them.", "values": {"conductivity_W_per_m_K": null}, "structure": {"cell": {"a": 3.766, "b": 11.061, "c": 11.528}, "sites": [["Sb", "2a", 0, 0.0827, 0], ["Sb", "2a", 0, 0.2861, 0.3198], ["Sb", "2b", 0.5, 0.2232, 0.6129], ["As", "2b", 0.5, 0.4296, 0.9162], ["S", "2a", 0, 0.0628, 0.6706], ["S", "2a", 0, 0.3148, 0.8452], ["S", "2a", 0, 0.3834, 0.512], ["S", "2b", 0.5, 0.1324, 0.4167], ["S", "2b", 0.5, 0.1965, 0.0947], ["S", "2b", 0.5, 0.4495, 0.257]], "relaxed_in": "r²SCAN+rVV10", "starting_structure": "a calculated one from the Materials Project"}, "ground_state": {"method": "r²SCAN+rVV10", "program": "dft", "energy_above_hull_meV_per_atom": 20, "magnetic_order": "none"}, "notes_on_the_results": {"notes": ["The conductivity isn't settled, since at 600 K the calculated widths of its phonons are on average 19.7% of their frequencies, counting none as over 100%, and we trust this perturbation theory only up to 8%. The fitted force constants give no imaginary phonon.", "Much of the heat would pass by tunnelling between modes, which this method overestimates in a crystal of weakly bound layers, chains or molecules. The solution itself came to 0.75 W/(m K), as a mean over directions. That and the figures below may be far off, and count as no values. In our tests, crystals that were too anharmonic mostly came out at 0.4 to 0.9 times their measured conductivities, but CuI at 4 times. The force constants were fitted to the forces in 70 randomly displaced supercells, with Born charges found by perturbation theory with r²SCAN.", "By direction, the solution came to 1.32 W/(m K) along a, 0.59 along b and 0.34 along c. The lowest isn't settled, since much of it is tunnelling between modes, which this method overestimates across weakly bound layers or chains. The middle principal value, 0.59, may be too high, since 66% of it is tunnelling between modes, which this method overestimates across weakly bound chains or molecules.", "The heat capacity is 1.69 MJ/(m³ K). In displacements as large as classical thermal motion's, the cubic forces are 25% of the harmonic ones. The strongest bonds set that figure, which says little of a loosely held atom. Over all the modes, most of which carry little heat, the phonons' widths are on average 19.7% of their frequencies. Four-phonon collisions make 22% of the scattering of those that carry the heat.", "Half of the heat is carried by phonons below 32 cm⁻¹, and nine tenths below 106, in a spectrum that reaches 367. Half is carried by free paths of over 8.7 nm, in modes that hold 0.49% of the heat capacity. Half is carried by phonons that are faster than 1.9 km/s, and half by those that live longer than 4.8 ps. These medians follow whichever modes still carry the heat, so more scattering can raise them.", "By frequency, in steps of 20 cm⁻¹ from zero, the shares of the heat are 31, 36, 10, 7, 5, 3, 2 and 2%, with 4% above 160. By branch, counted from the lowest at each wavevector, the first 6 carry 25, 17, 18, 5, 6 and 2%, and the other 54 together 28%.", "These are the 8 modes with the largest shares of the heat on this mesh of 325 wavevectors, each with its number of equivalent wavevectors, its frequency, speed and lifetime, and their joint share: branch 1 at q = (1/13, 0, 0), ×2, 11 cm⁻¹, 2.3 km/s, 26 ps, 4.4%; branch 3 at q = (1/13, 0, 1/5), ×4, 34 cm⁻¹, 3.7 km/s, 5.8 ps, 3.9%; branch 3 at q = (1/13, 0, 0), ×2, 32 cm⁻¹, 4.2 km/s, 6.5 ps, 3.6%; branch 3 at q = (0, 0, 1/5), ×2, 14 cm⁻¹, 2.3 km/s, 20 ps, 2.6%; branch 2 at q = (1/13, 0, 0), ×2, 18 cm⁻¹, 2.7 km/s, 12 ps, 2.6%; branch 3 at q = (0, 1/5, 1/5), ×4, 24 cm⁻¹, 2.6 km/s, 8.5 ps, 2.6%; branch 1 at q = (0, 1/5, 0), ×2, 12 cm⁻¹, 1.9 km/s, 27 ps, 2.6%; branch 2 at q = (0, 0, 1/5), ×2, 10 cm⁻¹, 1.8 km/s, 33 ps, 2.6%. The modes nearest Γ also stand for the longer waves that the mesh misses, so their shares, and those of the lowest frequencies, depend on the mesh. The four-phonon rates are sampled at random, so the lifetime and share of a mode that is scattered mostly that way can be far off.", "It would be 17% higher without four-phonon scattering, the same with one isotope of each element, and the same by relaxation times, which treat every collision as resisting the flow. Tunnelling between modes gives 53% of it, or 0.39 W/(m K), which is left out of the shares of the heat above. Our own correction for the longest sound waves, which phono3py's mesh samples poorly, gives 8% of the conductivity. In grains of 100 nm, whose walls scatter every phonon, it is 0.70 W/(m K), or 93% as much. Of the heat in those grains, tunnelling aside, half is carried below 34 cm⁻¹ and nine tenths below 118, and the lowest three branches carry 53%. Tunnelling isn't calculated again for the mean values without four-phonon scattering, with one isotope of each element and in grains, but is held at 0.39 W/(m K).", "By the fitted force constants, the lowest optical mode at Γ is 28 cm⁻¹, moving the atoms mostly along a, with 74% of its kinetic energy on Sb (34% on Sb3 and 31% on Sb2) and 18% on S; and the lowest mode of the waves that double the cell, at q = (0, 0, 1/2), is 19 cm⁻¹, moving the atoms mostly along a, with 66% of its kinetic energy on Sb (26% on Sb3 and 25% on Sb2), 23% on S and 11% on As. Under 40 cm⁻¹ the fit can be off by tens of cm⁻¹, and can hide a weak instability.", "At 600 K its phonons are strongly damped. Heat then also shifts their frequencies, which is left out, and can change the value by a third or more.", "A separate calculation of its harmonic spectrum, by frozen waves, found no imaginary mode at its own wavevectors."]}, "run_times": {"this_property": ["Drawing of randomly displaced supercells: 2 s on 4 vCPUs (AMD EPYC).", "r²SCAN+rVV10 single point, 74 runs: from 14 s (60 atoms, 2×2×2 k-mesh) to 62 s (100 atoms, 4 k-points) on 16 vCPUs, summing to 32 min.", "r²SCAN DFPT permittivity and Born charges with their ground state (20 atoms, 48 k-points, further k-points of its own for the field's response): 6 s on one H100 GPU.", "phono3py and FourPhonon, phonon Boltzmann transport with three-phonon scattering and randomly sampled four-phonon processes, after a fit of force constants to given forces (20 atoms, 325 three-phonon q-points): 5.9 min on 16 vCPUs (AMD EPYC).", "Together these used 10 vCPU-hours and 6 s of an H100."]}}